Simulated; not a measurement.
{"film": "amorphous InGaZnO₄ (cooled at 270 K/ps)", "defect": "an oxygen vacancy", "method": "Plane-wave PAW DFT in VASP 6.6.1, with the potentials In_d, Ga_d_GW, Zn, O and H, at 450 eV, in a periodic amorphous cell of about 72 metal atoms, made self-consistent at the one k-point (¼, ¼, ¼). Each run begins with a rough one in PBEsol, which in a charged cell gives a BRMIX warning, as it starts from neutral atoms. Every run is a single point at a structure that r²SCAN relaxed in our DFT code, in a cell that a learned potential had quenched. A defect's structure is a minimum from a search about one site. It needn't be the lowest there, nor its charge the stable one. The cell has one defect for about 100 O, and a uniform background cancels any charge. Its O are matched to the perfect film's by the least movement, which also names any vacant site, and a distance from the defect is from the nearest of that site and its H. The O K edge is the absorption of X-rays by one O's 1s electron, in the dipole approximation, as the mean of three polarisations. The cell is made self-consistent, without spin, with a whole 1s electron or half of one taken from that O and from the cell, in the meta-GGA r²SCAN or LAK. With that density held, the empty levels are found at four special k-points. A line's energy is its level, plus the cost in total energy of the whole hole in the same functional, plus one constant for each method, which puts crystalline ZnO's highest peak at 537.6 eV, the median of seven published spectra, which span 1.1 eV. Lines are Gaussians, 1 eV wide at half height, and there are no vibrations or excitations of a second electron. Everything is for 528 to 548 eV. The edge is where the cross-section first reaches 0.25 Mb, the mean energy is weighted by it, and a peak is a maximum that stands out by 3% of the highest. An initial-state shift is the depth of r²SCAN's 1s level with no hole, less the mean in the perfect cell. For that, the levels of the half of the atoms that lie furthest from the defect are aligned with the perfect cell's. The O is the hydroxyl's, or at a vacancy the one within 4 Å whose level the vacancy changes most, up or down. It's compared with the O at the same site of the perfect film. A film's spectrum would be the mean over all its O. In, Ga and Zn count as bonded to O within 2.65, 2.35 and 2.5 Å, and to H within 2.45, 2.2 and 2.25, and H to O within 1.3.", "film's_making": "The film is modelled by 8 cubic, periodic and stoichiometric cells of 168 atoms, with no surface and no hydrogen of their own. A learned potential cooled each from a melt, at 270 K/ps from 1,900 to 700 K, at no pressure. r²SCAN relaxed the cells to zero pressure, though a cube keeps a shear stress of about 1 GPa, and aged them: it put a vacancy (neutral, and +2) or a proton at each O, or a hydride beside each metal atom, relaxed, undid that and relaxed again, and kept any form that was over 0.04 eV lower with no O–O or metal–metal bond. A wider search can still find lower ones. A sputtered or ALD film isn't made so, and its structure may differ.", "known_errors": "At three sites in r²SCAN with a whole hole, a 3×3×3 mesh in place of the four k-points changed the cross-section by 1% on average, and moved the edge and peaks by at most 0.1 eV, though a faint peak can come or go. No larger cell was tried, and no second code has repeated a spectrum.", "lab_check": "Six measured peaks of crystalline β-Ga₂O₃, In₂O₃ and Mg(OH)₂ were compared with our nearest ones. On the scale that we had fixed beforehand, from the highest peaks of ZnO and MgO, r²SCAN's with a whole hole were 1.0 eV off on average, or 30% of the peaks' spacing, which misses our bar of 15%. That matched different peaks of MgO, so after seeing the spectra we set the scale here on ZnO alone. On it the miss is 0.5 eV (15%) with a whole hole in either functional, which is no fresh test. Half a hole does as well on the oxides, but gives no separate first peak in the hydroxide. The heights weren't checked, and we found no measured spectrum of a film like these or of a defect.", "series": "O K edges: oxygen vacancies in amorphous InGaZnO₄ (cooled at 270 K/ps)", "cell": {"name": "cell 7, site 73", "atoms_with_no_defect": "In24 Ga24 Zn24 O96", "side_Å": 12.9, "film's_density_g/cm³": 5.75}, "charge": "0", "metals_about_the_vacant_site_in_the_perfect_film": "In2Ga", "atoms_within_4_Å_of_the_defect_or_described_below,_by_their_numbers_in_this_cell,_xyz_in_Å": "the vacant site: 0.00 0.00 0.00; In 10: -0.51 -0.76 1.48; In 2: -1.19 1.66 -0.29; Ga 34: 0.30 -0.62 -2.25; O 148: 1.94 -0.05 -1.71; O 100: -1.03 0.67 -2.34; O 73: -0.87 -1.99 -1.75; O 82: 0.76 2.69 -1.10; O 157: 2.61 -0.71 1.39; Ga 25: 2.86 -1.01 -0.39; O 164: -2.25 -1.88 1.19; O 87: -3.07 0.66 -0.51; O 133: -0.46 2.90 1.23; Ga 37: 1.41 2.97 0.74; O 108: -0.94 0.25 3.30; O 109: 2.99 1.98 0.20; O 117: 2.22 -2.73 -0.81; O 88: 0.62 -2.38 2.65; In 17: -2.88 -0.69 -2.13; In 3: -1.86 -3.25 -0.31; In 16: 2.64 2.10 -1.95; Zn 63: 3.22 1.04 2.08", "about_this_form": ["This form is a minimum in r²SCAN, but not in HSE06. Relaxing it in HSE06 in our DFT code led to another structure, with a move of 0.6 Å. All values here, HSE06's included, are at r²SCAN's structure.", "In r²SCAN this form's highest filled level lies 0.3 to 0.7 eV under the conduction edge. "], "O": "atom 148", "is": "the most changed O within 4 Å", "neighbours_(and_how_many_O_each_metal_has)": "Ga at 1.82 Å (4 O), Ga at 1.88 Å (4 O), In at 2.28 Å (6 O)", "from_the_defect_Å": 2.59, "in_the_perfect_film": "Ga at 1.86 Å (4 O), Ga at 1.88 Å (5 O), In at 2.22 Å (6 O)", "moved_from_there_Å": 0.18, "initial-state_shift_in_r²SCAN_eV": 0.6, "of_which_the_change_from_the_perfect_film_eV": 0.47, "absorption_in_the_perfect_film": {"cross-section_in_Mb_at_every_0.5_eV_from_528_eV": {"r²SCAN, whole hole": "0.00 0.00 0.00 0.00 0.00 0.00 0.02 0.06 0.14 0.25 0.48 0.84 1.27 1.54 1.34 0.97 0.71 0.59 0.57 0.55 0.55 0.59 0.65 0.66 0.62 0.59 0.54 0.46 0.42 0.38 0.34 0.32 0.32 0.33 0.33 0.38 0.43 0.41 0.36 0.32 0.33", "r²SCAN, half a hole": "0.00 0.00 0.00 0.00 0.00 0.01 0.05 0.09 0.14 0.23 0.37 0.61 1.00 1.33 1.42 1.30 1.04 0.86 0.79 0.73 0.71 0.75 0.78 0.76 0.76 0.79 0.71 0.62 0.54 0.47 0.41 0.40 0.39 0.37 0.41 0.48 0.49 0.44 0.39 0.38 0.39", "LAK, whole hole": "0.00 0.00 0.00 0.00 0.00 0.00 0.02 0.07 0.14 0.26 0.50 0.85 1.25 1.53 1.33 0.95 0.68 0.57 0.55 0.52 0.53 0.57 0.61 0.63 0.60 0.57 0.52 0.43 0.40 0.37 0.34 0.31 0.31 0.32 0.33 0.38 0.42 0.40 0.35 0.31 0.32"}, "peaks_in_eV_(and_Mb)": {"r²SCAN, whole hole": "534.5 (1.54), 539.3 (0.67), 546.1 (0.43)", "r²SCAN, half a hole": "534.9 (1.42), 540.4 (0.79), 545.8 (0.50)", "LAK, whole hole": "534.5 (1.53), 539.4 (0.63), 546.1 (0.42)"}, "edge_eV": {"r²SCAN, whole hole": 532.49, "r²SCAN, half a hole": 532.57, "LAK, whole hole": 532.48}, "mean_energy_eV": {"r²SCAN, whole hole": 538.54, "r²SCAN, half a hole": 538.85, "LAK, whole hole": 538.5}}, "absorption_with_the_defect": {"cross-section_in_Mb_at_every_0.5_eV_from_528_eV": {"r²SCAN, whole hole": "0.00 0.00 0.00 0.00 0.00 0.00 0.00 0.04 0.16 0.34 0.48 0.72 1.13 1.38 1.26 1.13 1.01 0.75 0.59 0.58 0.57 0.56 0.61 0.64 0.59 0.54 0.51 0.45 0.37 0.32 0.31 0.31 0.30 0.29 0.26 0.26 0.33 0.35 0.32 0.31 0.31", "r²SCAN, half a hole": "0.00 0.00 0.00 0.00 0.00 0.00 0.02 0.07 0.16 0.26 0.39 0.62 0.98 1.25 1.21 1.26 1.26 1.02 0.88 0.85 0.81 0.77 0.77 0.76 0.72 0.72 0.70 0.59 0.47 0.41 0.40 0.38 0.36 0.32 0.30 0.36 0.39 0.35 0.34 0.33 0.35", "LAK, whole hole": "0.00 0.00 0.00 0.00 0.00 0.00 0.01 0.05 0.17 0.34 0.47 0.74 1.14 1.35 1.24 1.11 1.00 0.74 0.57 0.55 0.53 0.54 0.59 0.60 0.57 0.53 0.50 0.44 0.36 0.31 0.30 0.30 0.29 0.28 0.26 0.27 0.32 0.34 0.31 0.30 0.31"}, "peaks_in_eV_(and_Mb)": {"r²SCAN, whole hole": "534.5 (1.38), 539.4 (0.64), 546.3 (0.35)", "r²SCAN, half a hole": "534.6 (1.26), 535.8 (1.30), 545.9 (0.39)", "LAK, whole hole": "534.5 (1.35), 539.4 (0.60), 546.3 (0.35)"}, "edge_eV": {"r²SCAN, whole hole": 532.24, "r²SCAN, half a hole": 532.45, "LAK, whole hole": 532.22}, "mean_energy_eV": {"r²SCAN, whole hole": 538.31, "r²SCAN, half a hole": 538.61, "LAK, whole hole": 538.27}}, "change_from_the_perfect_film_eV": {"edge": {"r²SCAN, whole hole": -0.25, "r²SCAN, half a hole": -0.12, "LAK, whole hole": -0.26}, "mean energy": {"r²SCAN, whole hole": -0.23, "r²SCAN, half a hole": -0.25, "LAK, whole hole": -0.23}}, "run_times": ["r²SCAN ground state, with core levels and field gradients, in VASP, 2 runs (167 to 168 atoms): 576 to 680 s each on 16 vCPUs (AMD EPYC, Intel Xeon).", "r²SCAN single point with a core hole, and its absorption at that density, in VASP, 2 runs (167 to 168 atoms): 1,982 to 2,573 s each on 16 vCPUs (AMD EPYC, Intel Xeon).", "r²SCAN single point with half a core hole, and its absorption at that density, in VASP, 2 runs (167 to 168 atoms): 1,569 to 2,780 s each on 16 vCPUs (AMD EPYC, Intel Xeon).", "LAK single point with a core hole, and its absorption at that density, in VASP, 2 runs (167 to 168 atoms): 2,407 to 2,815 s each on 16 vCPUs (AMD EPYC, Intel Xeon).", "LAK ground state, with core levels and field gradients, in VASP, 2 runs (167 to 168 atoms): 881 to 944 s each on 16 vCPUs (AMD EPYC, Intel Xeon)."]}